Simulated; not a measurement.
{"formula": "Sm11Ni4In9", "space_group": "Cmmm", "property": "vacancy", "of": {"defect": "Ni vacancy", "charge": 0}, "method": {"name": "r²SCAN supercell, relaxed in a fixed cell", "program": "our DFT code", "known_error": "In 25 pure metals the vacancy's energy was 0.3 eV from the measured one on average and up to 1.1 eV off; no alloy or metallic compound was checked, and of magnetic compounds only two oxides, whose O vacancies were 0.3 and 0.9 eV too high."}, "notes": ["It is in a supercell of 72 atoms that repeats every 11.1 Å.", "The 4f electrons of Sm are held in the core, so their moments are left out, and their number can't change beside a vacancy.", "In the compound the chemical potential of Ni is at most its element's, and wherever it is lower, the vacancy costs less by as much.", "The remaining notes are on the crystal's structure and ground state.", "Sm is calculated as trivalent, with its 4f electrons held in the core, so their moment and levels are left out. Its PAW file is pslibrary's, regenerated with an added f projector that was set by agreement with VASP."], "values": {"formation_energy_with_its_atom_put_in_its_element_eV": 0.75, "the_same_with_no_atom_moved_eV": 0.82, "element_as": "ferromagnetic fcc Ni (space group Fm-3m)", "change_of_net_moment_without_4f_moments_muB": 0.0}, "structure": {"cell": {"a": 14.632, "b": 21.932, "c": 3.703}, "sites": [["Sm", "2a", 0, 0, 0], ["Sm", "4g", 0.3131, 0, 0], ["Sm", "4i", 0, 0.1617, 0], ["Sm", "4i", 0, 0.3747, 0], ["Sm", "8p", 0.2477, 0.169, 0], ["Ni", "8q", 0.1528, 0.3985, 0.5], ["In", "2c", 0.5, 0, 0.5], ["In", "8q", 0.1028, 0.2648, 0.5], ["In", "8q", 0.1502, 0.0699, 0.5]], "relaxed_in": "r²SCAN", "starting_structure": "a calculated one from the Materials Project"}, "ground_state": {"method": "r²SCAN", "program": "our DFT code", "energy_above_hull_meV_per_atom": 0, "magnetic_order_without_4f_moments": "none"}, "notes_on_the_results": {"notes": ["Relaxing moves the nearest atoms: 6 Sm by under 0.01 Å on average; 3 In by 0.07 Å outwards on average.", "A learned potential (PET-OMat) gave DFT its first guess, and found no other low minimum by pushing the atoms around this vacancy."]}, "run_times": {"this_property": ["The learned potential PET-OMat, relaxations of a supercell with a vacancy (71 atoms, 1 defect position): 28 s on 16 vCPUs (Intel Xeon).", "Our DFT code, r²SCAN relaxation in a fixed cell, 2 runs (8 k-points): 60 s (71 atoms, 5 steps) and 62 s (72 atoms, 4 steps) on 16 vCPUs (AMD EPYC).", "Our DFT code, r²SCAN single point, 5 runs: from 36 s (24 atoms, 270 k-points) to 4.4 min (71 atoms, 90 k-points) on 16 vCPUs, summing to 12 min.", "Our DFT code, r²SCAN single point (24 atoms, 24 k-points): 30 s on 4 vCPUs (Intel Xeon).", "Together these used 4.0 vCPU-hours.", "Its runs, timed or not, include those on the perfect crystal, but not any shared ones behind its element's energy."]}}